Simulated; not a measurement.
{"formula": "MgPtAsO6", "space_group": "P-31c", "property": "phonon spectrum", "method": {"name": "harmonic phonons by finite displacements in r²SCAN", "program": "The DFT code for the forces and phonopy 4.13 for the interpolation, with our own scripts for the force constants and sums", "known_error": "In our tests on crystals that r²SCAN makes magnetic metals, the highest optical frequency at Γ, without any longitudinal shift, was typically 4% from the measured one and at worst 19% (12 crystals), but it gave a stable ferromagnet (hcp Co) a large imaginary mode in two programs."}, "notes": ["The force constants are from frozen waves at 4 distinct wavevectors, on a superlattice that is at least 9 Å across.", "The electrons are smeared by 0.15 eV, which weakens any anomaly that comes from the Fermi surface.", "On a superlattice under 10 Å across the displacements may be off by 5% or more, since it has few of the long waves on which they rest.", "The sums over the modes are given whether or not the crystal survives to each temperature, and leave out anharmonicity, thermal expansion, the electrons' part and the spins' part.", "The k-points can move a metal's low modes far: in our tests a denser mesh raised one by half in one metal, and made a large imaginary one real in another.", "The spectrum is that of this magnetic state, and weak moments that the real metal lacks could hide an instability.", "An instability that the Fermi surface causes between the calculated wavevectors could be missed, as could a weak one to a uniform strain.", "The Debye temperature is that of a Debye spectrum with the same mean frequency, and can lie far from the usual one, which rests on the sound waves.", "The dispersion's lines are in the reciprocal axes of the conventional cell, and run from Γ up to the wave that doubles the primitive cell. A point with * is interpolated, which is least sure for the lowest branches, and can make a real mode imaginary. On a superlattice under 10 Å across, a low mode with * can be off by half or more, as one was in our test of HfVGe.", "The values leave out spin–orbit coupling.", "The remaining notes are on the crystal's structure and ground state.", "Without a U, r²SCAN can turn an insulating oxide or halide with moments into a metal.", "r²SCAN can give a metal moments that are too large, or that the real one lacks, and can choose the wrong order."], "caution": "Some of these results are doubtful; see the notes after them.", "values": {"has_imaginary_modes": false, "highest_frequency_cm-1": 714, "optical_frequencies_at_gamma_cm-1": [79, 79, 115, 197, 202, 227, 227, 251, 251, 255, 260, 275, 275, 286, 286, 311, 314, 323, 323, 324, 324, 358, 358, 380, 380, 383, 419, 497, 497, 503, 503, 541, 556, 559, 559, 566, 566, 606, 606, 622, 622, 624, 629, 643, 665, 672, 672, 689, 691, 691, 698], "frequencies_at_zone_boundary_cm-1": {"A": [54, 54, 54, 54, 83, 83, 197, 197, 247, 247, 247, 247, 261, 261, 272, 272, 272, 272, 310, 310, 327, 327, 327, 327, 368, 368, 368, 368, 403, 403, 500, 500, 500, 500, 550, 550, 563, 563, 563, 563, 612, 612, 612, 612, 628, 628, 650, 650, 683, 683, 683, 683, 695, 695], "M": [104, 105, 105, 107, 147, 160, 171, 181, 220, 224, 242, 247, 248, 250, 259, 260, 266, 274, 275, 294, 302, 306, 309, 326, 334, 363, 373, 385, 398, 407, 509, 509, 512, 514, 539, 544, 546, 555, 568, 569, 614, 616, 624, 625, 628, 635, 640, 645, 661, 676, 687, 692, 698, 706], "L": [104, 104, 106, 106, 154, 154, 179, 179, 228, 228, 234, 234, 250, 250, 258, 258, 280, 280, 283, 283, 293, 293, 327, 327, 353, 353, 366, 366, 405, 405, 508, 508, 512, 512, 543, 543, 549, 549, 570, 570, 618, 618, 620, 620, 626, 626, 649, 649, 670, 670, 684, 684, 705, 705]}, "dispersion_cm-1": {"(ζ, 0, 0)": {"ζ = 0": [0, 0, 0, 79, 79, 115, 197, 202, 227, 227, 251, 251, 255, 259, 275, 275, 286, 286, 311, 314, 323, 323, 324, 324, 358, 358, 380, 380, 383, 419, 497, 497, 503, 503, 541, 556, 559, 559, 566, 566, 606, 606, 622, 622, 624, 629, 643, 665, 672, 672, 689, 691, 691, 698], "ζ = 1/4*": [62, 71, 96, 105, 125, 128, 178, 184, 224, 233, 246, 248, 250, 250, 259, 261, 279, 284, 298, 305, 307, 321, 322, 335, 346, 353, 369, 376, 402, 413, 504, 505, 507, 507, 542, 551, 553, 559, 564, 574, 606, 609, 620, 626, 627, 634, 636, 663, 667, 679, 680, 683, 701, 703], "ζ = 1/2": [104, 105, 105, 107, 147, 160, 171, 181, 220, 224, 242, 247, 248, 250, 259, 260, 266, 274, 275, 294, 302, 306, 309, 326, 334, 363, 373, 385, 398, 407, 509, 509, 512, 514, 539, 544, 546, 555, 568, 569, 614, 616, 624, 625, 628, 635, 640, 645, 661, 676, 687, 692, 698, 706]}, "(ζ, ζ, 0)": {"ζ = 0": [0, 0, 0, 79, 79, 115, 197, 202, 227, 227, 251, 251, 255, 259, 275, 275, 286, 286, 311, 314, 323, 323, 324, 324, 358, 358, 380, 380, 383, 419, 497, 497, 503, 503, 541, 556, 559, 559, 566, 566, 606, 606, 622, 622, 624, 629, 643, 665, 672, 672, 689, 691, 691, 698], "ζ = 1/3*": [114, 114, 114, 114, 149, 149, 181, 181, 213, 213, 239, 250, 256, 256, 257, 262, 271, 271, 283, 283, 298, 308, 308, 321, 344, 344, 379, 379, 390, 411, 506, 509, 517, 517, 543, 543, 543, 551, 565, 565, 609, 609, 625, 625, 632, 634, 634, 663, 669, 669, 688, 688, 696, 711], "ζ = 1/2": [104, 105, 105, 107, 147, 160, 171, 181, 220, 224, 242, 247, 248, 250, 259, 260, 266, 274, 275, 294, 302, 306, 309, 326, 334, 363, 373, 385, 398, 407, 509, 509, 512, 514, 539, 544, 546, 555, 568, 569, 614, 616, 624, 625, 628, 635, 640, 645, 661, 676, 687, 692, 698, 706]}, "(0, 0, ζ)": {"ζ = 0": [0, 0, 0, 79, 79, 115, 197, 202, 227, 227, 251, 251, 255, 259, 275, 275, 286, 286, 311, 314, 323, 323, 324, 324, 358, 358, 380, 380, 383, 419, 497, 497, 503, 503, 541, 556, 559, 559, 566, 566, 606, 606, 622, 622, 624, 629, 643, 665, 672, 672, 689, 691, 691, 698], "ζ = 1/4*": [29, 29, 45, 72, 72, 107, 197, 199, 233, 233, 252, 252, 257, 261, 272, 272, 281, 281, 310, 313, 325, 325, 326, 326, 361, 361, 377, 377, 390, 415, 498, 498, 502, 502, 544, 555, 560, 560, 566, 566, 608, 608, 619, 619, 626, 629, 644, 660, 676, 676, 688, 688, 692, 697], "ζ = 1/2": [54, 54, 54, 54, 83, 83, 197, 197, 247, 247, 247, 247, 261, 261, 272, 272, 272, 272, 310, 310, 327, 327, 327, 327, 368, 368, 368, 368, 403, 403, 500, 500, 500, 500, 550, 550, 563, 563, 563, 563, 612, 612, 612, 612, 628, 628, 650, 650, 683, 683, 683, 683, 695, 695]}}, "density_of_states": {"bin_width_cm-1": 40, "percent_of_modes": [0, 1, 7, 3, 4, 5, 13, 9, 7, 5, 3, 0, 7, 7, 4, 12, 7, 7]}, "mean_frequency_cm-1": 410, "mean_frequency_by_element_cm-1": {"Mg": 264, "Pt": 210, "As": 266, "O": 492}, "debye_temperature_of_the_mean_frequency_K": 786, "widest_gap_cm-1": 77, "branch_groups": [{"branches": 30, "range_cm-1": [0, 420], "kinetic_energy_percent": {"O": 44, "Mg": 20, "As": 18, "Pt": 18}}, {"branches": 4, "range_cm-1": [497, 518], "kinetic_energy_percent": {"O": 97}}, {"branches": 6, "range_cm-1": [539, 575], "kinetic_energy_percent": {"O": 93}}, {"branches": 14, "range_cm-1": [603, 714], "kinetic_energy_percent": {"O": 95}}], "zero_point_energy_meV_per_atom": 76.2, "vibrational_free_energy_meV_per_atom": {"50 K": 76, "100 K": 75, "200 K": 69, "298 K": 56, "600 K": -18, "1000 K": -169}, "vibrational_entropy_J_per_K_mol_atoms": {"50 K": 0.7, "100 K": 3.1, "200 K": 9.5, "298 K": 15.7, "600 K": 30.1, "1000 K": 42.1}, "isochoric_heat_capacity_J_per_K_mol_atoms": {"50 K": 1.7, "100 K": 5.7, "200 K": 13.3, "298 K": 17.8, "600 K": 22.7, "1000 K": 24.1}, "isochoric_specific_heat_at_298_K_J_per_g_K": 0.411, "mean_on_site_force_constant_N_per_m": {"Mg": 104, "Pt": 795, "As": 393, "O": 253}, "rms_displacement_along_one_axis_at_298_K_Å": {"Mg": 0.077, "Pt": 0.052, "As": 0.059, "O": 0.071}, "rms_displacement_along_one_axis_at_0_K_Å": {"Mg": 0.053, "Pt": 0.025, "As": 0.033, "O": 0.051}, "rms_displacement_by_axis_at_298_K_Å": {"Mg": {"c": 0.078, "perpendicular to c": 0.077}, "Pt": {"c": 0.059, "perpendicular to c": 0.048}, "As": {"c": 0.062, "perpendicular to c": 0.057}, "O": {"c": 0.076, "perpendicular to c": 0.069}}}, "structure": {"cell": {"a": 4.978, "c": 8.8}, "sites": [["Mg", "2b", 0, 0, 0], ["Pt", "2c", "1/3", "2/3", 0.25], ["As", "2d", "2/3", "1/3", 0.25], ["O", "12i", 0.0207, 0.3625, 0.635]], "relaxed_in": "r²SCAN", "starting_structure": "a calculated one from the Alexandria database"}, "ground_state": {"method": "r²SCAN", "program": "dft", "energy_above_hull_meV_per_atom": 63, "magnetic_order": "ferromagnetic"}, "notes_on_the_results": {"notes": ["The zone's boundary is listed only where a wave doubles the cell. The softest mode there has 52% of its kinetic energy on Pt, 23% on O and 21% on As, and moves the atoms mostly perpendicular to c.", "It's calculated as a metal, without LO–TO splitting, so if the real crystal has a gap, the top of each band of modes may be too low.", "The forces are those of its calculated ferromagnetic order at 0 K.", "The remaining notes are on the crystal's structure and ground state.", "The Pt ions lie on a symmetry axis and, by a rough count from the net moment, may have their d level partly filled. Uniform strains that split it led to no clearly lower state, but no run started from a Jahn–Teller distortion that alternates from ion to ion. So r²SCAN could have missed a gap that needs such a distortion, or an order of the orbitals or charges.", "Spin–orbit coupling takes the ground state's density of states at the Fermi level from 0.36 to 0.48 per eV per atom."]}, "run_times": {"this_property": ["r²SCAN single point, 48 runs (spin-polarised): from 13 s (18 atoms, 384 k-points) to 2.6 min (36 atoms, 192 k-points) on 16 vCPUs, summing to 77 min.", "phonopy, phonon spectrum and thermal properties from given force constants (18 atoms): 3 s on 4 vCPUs (AMD EPYC).", "phonopy, phonon density of states from given force constants (18 atoms): 2 s on 4 vCPUs (AMD EPYC).", "phonopy, phonon dispersion from given force constants (18 atoms): 2 s on 4 vCPUs (AMD EPYC).", "Together these used 20 vCPU-hours."]}}